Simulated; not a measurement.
{"formula": "Cu3VSe4", "space_group": "P-43m", "property": "point defect", "of": {"defect": "Si on V's site"}, "method": {"name": "HSE06 supercell at one k-point, with the atoms held where r²SCAN left them after a search in PBEsol, and corrected for its size", "program": "VASP 6.6.1, with our DFT code for the band gap and the permittivities, and pydefect 0.10.1 for the correction", "known_error": "Only two deep acceptors' levels were checked, which were 0.06 and 0.13 eV deeper than measured; it binds localised holes less deeply than our study in r²SCAN, by up to 2 eV in the widest gaps."}, "notes": ["Charges from +1 to −1 were calculated, in a supercell of 48 atoms whose images lie 9.7 Å apart. There, at one mean-value k-point, away from Γ, VASP relaxed nine defect structures with PBEsol, and then, with r²SCAN, the best at each charge that the defect held. A relaxation stops, often at its first step in the second functional, once it is predicted to gain under 4 meV more in the first or 8 meV in the second, and that gain is counted. One that runs out of steps may have up to 50 meV left. The size correction (after Kumagai and Oba) uses a static permittivity of 8.1.", "This Si has no valence electron left to give once the defect's charge is −1, so at +1 the further holes are on the host's atoms. Only the nearest neighbours are listed, so longer bonds may be left out.", "The remaining notes are on the crystal's structure and ground state.", "r²SCAN puts Cu's and Ag's filled d levels too high, so such a compound's gap is typically 0.6 to 1.1 eV too narrow, and can close."], "caution": "Some of these results are doubtful; see the notes after them.", "values": {"host_band_gap_eV": 1.73, "stable_charges": [0, -1], "further_charges_may_be_stable": true, "transition_levels": [{"charges": "0/-1", "above_valence_band_eV": null, "below_conduction_band_eV": null}]}, "structure": {"cell": {"a": 5.582}, "sites": [["Cu", "3c", 0, 0.5, 0.5], ["V", "1b", 0.5, 0.5, 0.5], ["Se", "4e", 0.2573, 0.2573, 0.2573]], "relaxed_in": "r²SCAN", "starting_structure": "a calculated one from the Materials Project"}, "ground_state": {"method": "r²SCAN", "program": "our DFT code", "energy_above_hull_meV_per_atom": 0, "magnetic_order": "none"}, "notes_on_the_results": {"notes": ["VASP then ran HSE06 on four of the defect's structures and on the perfect cell, with the atoms held. Those are the states that were stable in r²SCAN or might become so, and the hybrid hasn't tested any other charge. The valence-band top is the perfect cell's highest level, moved by r²SCAN's step from its k-point to the true top, and the gap of 1.7 eV is HSE06's by our DFT code.", "A charge of +1 isn't counted, since its last carriers are probably the band's own, which only so small a cell holds near the defect.", "As the Fermi level rises through the gap, the defect's charge seems to go from +1 to 0, then −1. (+1/0) isn't settled: at a charge of 0, the study in r²SCAN, with self-interaction taken out, traps its hole, and the hybrid binds it less than that study does, and by under 0.6 eV if at all, on a structure from that study. The charge of +1 may not be stable at all, since the state at a charge of 0 may lie lower. (0/−1) isn't settled: at a charge of 0, the study in r²SCAN, with self-interaction taken out, traps its hole, and the hybrid binds it less than that study does, and by under 0.6 eV if at all, on a structure from that study.", "Counting from the valence-band top, the study from r²SCAN's energies, in the same gap, has (0/−1) at 0.32 eV. That study's energy at a charge of 0 isn't plain r²SCAN's, whose self-interaction tends to spread a carrier. The trapped hole's energy is taken from its orbital, as calculated in the same structure without that carrier.", "At a charge of −1, it has 4 Se at 2.31 Å and 6 Cu at 2.86 to 2.91 Å, where V had 4 Se at 2.35 Å and 6 Cu at 2.79 Å. At a charge of +1, it has 4 Se at 2.30 Å and 6 Cu at 2.79 to 2.95 Å, where V had 4 Se at 2.35 Å and 6 Cu at 2.79 Å.", "At a charge of +1 a carrier has a wide orbital, which in so small a cell gains up to 0.13 eV too much by exchange with itself, so it may be bound that much less. With self-interaction taken out, the study in r²SCAN traps a hole 0.32 eV from the valence-band top, at a charge of 0. Methods can differ by half an eV or more on such a carrier, even on one structure.", "These further numbers aren't settled. A state at a charge of 0 isn't counted, since a carrier is bound less than in r²SCAN with its self-interaction taken out. If it is counted, then by HSE06's own states, at +1, 0 and −1, (+1/0) lies 0.12 eV above the valence-band top, and (0/−1) lies 0.27 eV above the valence-band top. The energy of so spread a hole depends on the cell. At its one k-point, the perfect crystal's highest filled level lies 0.09 eV below the valence-band top, and the hole gains up to 0.13 eV by exchange with itself. At a charge of 0 another structure lies 0.11 eV lower, but there a carrier has a wide orbital, which in so small a cell gains too much by exchange with itself.", "No starting structure put a second hole into the first one's distortion, so a state with two may lie lower than any here, which would deepen its level or add one."]}, "run_times": {"this_property": ["Our DFT code, r²SCAN single point (8 atoms, 54 k-points): 7 s on 4 vCPUs (AMD EPYC).", "Our DFT code, HSE06 single point with band energies (8 atoms, 5×5×5 k-mesh, bands at 4 k-points): 63 s on 16 vCPUs (AMD EPYC).", "Our DFT code, r²SCAN single point with band energies (8 atoms, 108 k-points, bands at 4 k-points): 13 s on 4 vCPUs (Intel Xeon).", "Our DFT code, r²SCAN DFPT Γ-point phonons, permittivity and Born charges with their ground state (8 atoms, 128 k-points, further k-points of its own for the field's response): 59 s on 4 vCPUs (AMD EPYC 9R45).", "pydefect, finite-size charge corrections, 15 runs: 2 to 4 s each on 4 vCPUs, summing to 38 s.", "Its runs, timed or not, include those on the perfect crystal, and the semilocal search for the defect's structures."]}}